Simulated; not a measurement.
{"formula": "Cu3NbSe4", "space_group": "P-43m", "property": "band gap under pressure", "method": {"name": "r²SCAN, from cells of slightly less and more volume with the shape and atoms relaxed, at 0 K", "program": "dft", "known_error": "In our tests of r²SCAN on nine mostly stiff crystals without moments, the gap's dE/d ln V was on average 1.0 eV from the measured one and its dE/dP 7 meV per GPa, though a soft crystal's error per GPa can be many times that."}, "notes": ["The remaining notes are on the crystal's structure and ground state.", "r²SCAN puts Cu's and Ag's filled d levels too high, so such a compound's gap is typically 0.6 to 1.1 eV too narrow, and can close."], "caution": "Some of these results are doubtful; see the notes after them.", "values": {"gap_slope_with_pressure_meV_per_GPa": -11.3, "gap_slope_with_log_volume_eV": 0.43, "least_direct_gap_slope_with_log_volume_eV": 0.64, "hydrostatic_bulk_modulus_GPa": 38.3}, "structure": {"cell": {"a": 5.663}, "sites": [["Cu", "3c", 0, 0.5, 0.5], ["Nb", "1b", 0.5, 0.5, 0.5], ["Se", "4e", 0.2505, 0.2505, 0.2505]], "relaxed_in": "r²SCAN", "starting_structure": "a calculated one from the Materials Project"}, "ground_state": {"method": "r²SCAN", "program": "dft", "energy_above_hull_meV_per_atom": 0, "band_gap_eV": 1.54, "magnetic_order": "none"}, "notes_on_the_results": {"notes": ["With 2% less and more volume (steps of 0.02 in ln V), and the shape and atoms relaxed, the pressure changes by +0.81 and −0.72 GPa, which is a bulk modulus of 38.3 GPa.", "The r²SCAN gap changes by −9 meV when squeezed and by +8 meV when stretched, so dE/d ln V is 0.43 eV and dE/dP is −11.3 meV per GPa.", "The least direct gap changes by −14 meV when squeezed and by +12 meV when stretched, so its dE/d ln V is 0.64 eV and its dE/dP is −16.8 meV per GPa.", "A slope of under 1 eV in the volume is within the method's error, so even its sign is unsure."]}, "run_times": {"this_property": ["r²SCAN relaxation in a fixed cell, 3 runs (8 atoms, 256 k-points): from 18 s (1 step) to 37 s (3 steps) on 4 vCPUs (AMD EPYC), summing to 92 s.", "r²SCAN single point with band energies, 3 runs (8 atoms, 54 k-points, bands at 26 k-points): 14 s each on 4 vCPUs (AMD EPYC), summing to 42 s.", "Together these used 8.9 vCPU-minutes."]}}